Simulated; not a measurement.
{"formula": "Ba2MgPd4Ge3", "space_group": "P-4m2", "property": "relaxed structure and formation energy", "method": {"name": "r²SCAN", "program": "dft", "known_error": "On alloys and other crystals with few anions or none in our tests, it missed measured formation enthalpies by 0.05 eV per atom and volumes by 1.5% on average. Its competing phases and elements may have used any of our builds. Put on one zero, their energies agreed within 0.13 meV per atom in nine of ten, but about one magnetic run in fifty ended in another state."}, "notes": ["A learned potential took the relaxation's first steps, and DFT finished it. No distortion of lower symmetry was looked for, except any that an order of spins or orbitals brings, so the crystal may be unstable against one.", "The hull is built from a list of measured and predicted phases of these elements, in the same method. Most of those were relaxed by a learned potential and then loosely by DFT, which in a few left the potential's cell as it was.", "In our tests the cohesive energies of 22 transition metals missed by 0.4 eV per atom on average, and a compound carries its elements' errors in proportion.", "The states at the Fermi level are averaged over about 0.1 eV.", "A label such as Pd1 counts that element's sites, in the structure's order.", "Our list of phases has no other structure of this formula, so none was compared."], "structure": {"cell": {"a": 4.473, "c": 10.697}, "sites": [["Ba", "2g", 0, 0.5, 0.2539], ["Mg", "1a", 0, 0, 0], ["Pd", "1c", 0.5, 0.5, 0.5], ["Pd", "1d", 0, 0, 0.5], ["Pd", "2g", 0, 0.5, 0.8666], ["Ge", "1b", 0.5, 0.5, 0], ["Ge", "2g", 0, 0.5, 0.6158]], "relaxed_in": "r²SCAN", "before_relaxation": {"source": "a calculated one from the Alexandria database", "space_group": "P-4m2", "cell": {"a": 4.5, "c": 10.838}, "sites": [["Ba", "2g", 0, 0.5, 0.2544], ["Mg", "1a", 0, 0, 0], ["Pd", "1c", 0.5, 0.5, 0.5], ["Pd", "1d", 0, 0, 0.5], ["Pd", "2g", 0, 0.5, 0.8664], ["Ge", "1b", 0.5, 0.5, 0], ["Ge", "2g", 0, 0.5, 0.615]]}}, "values": {"formation_energy_eV_per_atom": -0.673, "energy_above_hull_meV_per_atom": 75, "cohesive_energy_eV_per_atom": 4.06, "band_gap_eV": 0.0, "states_at_fermi_level_per_eV_per_atom": 0.58, "unenhanced_sommerfeld_coefficient_mJ_per_K2_per_mol_of_atoms": 1.36, "density_g_per_cm3": 7.31, "volume_Å3_per_atom": 21.4, "magnetic_order": "none", "dimensions_of_bonding": 3, "is_polar": false, "nearest_neighbours_Å": {"Pd–Ge": 2.56, "Mg–Pd": 2.65, "Ba–Pd": 3.42}, "neighbours": {"Ba": "8 Pd (4 at 3.42 and 4 at 3.45 Å), 6 Ge (4 at 3.46 and 2 at 3.52 Å) and 2 Mg at 3.52 Å [1 more Ge at 3.87 Å]", "Mg": "4 Pd at 2.65 Å, 4 Ge at 3.16 Å and 4 Ba at 3.52 Å [distorted cuboctahedron]", "Pd1 and Pd2": "4 Ge at 2.56 Å, 4 Pd at 3.16 Å and 4 Ba at 3.45 Å", "Pd3": "2 Mg at 2.65 Å, 3 Ge (2 at 2.65 and 1 at 2.68 Å) and 4 Ba at 3.42 Å", "Ge1": "4 Pd at 2.65 Å, 4 Mg at 3.16 Å and 4 Ba at 3.52 Å [distorted cuboctahedron]", "Ge2": "5 Pd (4 at 2.56 and 1 at 2.68 Å) and 4 Ba at 3.46 Å [1 more Ba at 3.87 Å]"}, "lowest_mixture_of_other_formulas": [{"formula": "BaPd2Ge2", "space_group": "Cmcm", "share_of_atoms": 0.5, "formation_energy_eV_per_atom": -0.717, "structure_is_from": "Alexandria"}, {"formula": "BaPdGe", "space_group": "P2_13", "share_of_atoms": 0.3, "formation_energy_eV_per_atom": -0.822, "structure_is_by_analogy": true}, {"formula": "MgPd", "space_group": "Pm-3m", "share_of_atoms": 0.2, "formation_energy_eV_per_atom": -0.717, "structure_is_from": "the Materials Project"}], "energy_above_that_mixture_meV_per_atom": 75}, "notes_on_the_results": {"notes": ["The formation energy is relative to bcc Ba, hcp Mg, fcc Pd (ferromagnetic in r²SCAN, unlike the real metal; the moments lower that metal by about 10 meV per Pd atom) and diamond Ge.", "No lower state came from starting with parallel spins."]}, "run_times": {"relaxation_and_ground_state": ["The learned potential PET-MAD, first guess at the structure, which DFT may not use (10 atoms): 6 s on 4 vCPUs (AMD EPYC).", "r²SCAN single point, 5 runs (10 atoms): from 18 s (144 k-points, light settings) to 43 s (384 k-points) on 4 vCPUs (Intel Xeon), summing to 2.6 min.", "r²SCAN relaxation (10 atoms, 196 k-points, 5 steps): 16 s on 16 vCPUs (Intel Xeon).", "r²SCAN single point with band energies (10 atoms, 200 k-points, bands at 121 k-points): 19 s on 16 vCPUs (Intel Xeon).", "Together these used 20 vCPU-minutes."]}}